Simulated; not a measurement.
{"material": "amorphous Zn₀.₆Sc₀.₄O₁.₀₃N₀.₁₁ on GaN", "family": "amorphous insulators on GaN and silicon carbide", "design": {"channel": "GaN", "host": "Zn", "guest": "Sc", "share": 0.4, "nitrogen": 0.1}, "what": "one periodic stack of amorphous Zn₀.₆Sc₀.₄O₁.₀₃N₀.₁₁ and GaN(0001), with two interfaces", "formula": "Ga120Sc24Zn36H18N128O69", "method": "Quenched from the melt with the learned potential PET-MAD, and partly relaxed in r²SCAN with the channel's inner planes held. The barriers use this stack's line-up, HSE06 edges for the channel, and dielectric-dependent PBE0 edges for the vibrating glass. The channel is two mirrored halves, whose backs are capped with hydrogen and face each other across a gap.", "check_against_measurements": {"summary": "Barriers for holes were compared with 18 photoemission values from three groups, mostly of simple oxides on GaN. A change of insulator within one group's values was 0.63 eV off, against 1.03 eV for predicting no change, but among the metal oxides alone it was hardly better than predicting no change. Barriers for electrons failed the same check (1.6 eV off, no better than no change), and oxynitrides, the interface's own dipole and the other properties are unchecked.", "properties": {"barrier for holes": {"bar": "missed, with an error in a change of 0.63 eV, where 0.5 was allowed and predicting no change gives 1.03", "least_change_taken_as_resolved": "0.65 eV"}}, "failed": {"barrier for electrons": "an error in a change of 1.63 eV, against a bar of 0.50 and 1.60 for predicting no change"}}, "known_limit": "Against 12 measured cases on GaN and SiC, ten of this method's conduction edges were within about 0.8 eV, as often high as low. MgO's was about 3 eV too low, and that of an oxide of Al and Ti 1.5 eV too high. So a change in the barrier for electrons between insulators was no better than predicting none.", "caveats": ["By our own rule, a cell is partly crystallised if its cations' strongest Bragg peak is over half a perfect crystal's. Glassy ones have 0.15 to 0.4 of it, and some lie between.", "The hybrid's gaps of these glasses can miss those of real films by about 2 eV either way. Silica's is 9.9 eV against a measured 8.9 (Afanas'ev and Stesmans, 2000), and MgO's barriers on GaN are 2.3 eV for holes and 0.1 for electrons, against a measured 1.2 and 2.8 (Supardan and colleagues, 2019)."], "against_photoemission": "This very pair wasn't compared. In the check's ZnO on GaN, the barrier for holes is 0.71 eV below one group's measured value. Nitrogen moves the valence edge, and this design may miss by another amount.", "quench_ps": 13.8, "partly_crystallised": false, "strongest_bragg_peak_of_the_cations": 0.384, "barriers_ev": {"electrons": 0.812, "holes": -0.288}, "r2scan_gap_at_one_k_point_ev": 1.509, "largest_force_left_ev_angstrom": 0.035, "structure_from_learned_potential": {"lattice_angstrom": [[9.567, 5.524, 0.0], [-9.567, 5.524, 0.0], [0.0, 0.0, 49.193]], "sites_fractional": [["Ga", 0.9995, 0.5011, 0.5705], ["Ga", 0.1688, 0.8337, 0.5691], ["Ga", 0.002, 0.001, 0.568], ["Ga", 0.1705, 0.3323, 0.5711], ["Ga", 0.3308, 0.6635, 0.5741], ["Ga", 0.3375, 0.165, 0.5685], ["Ga", 0.5016, 0.4983, 0.5685], ["Ga", 0.6636, 0.8305, 0.5685], ["Ga", 0.5017, 0.9996, 0.5702], ["Ga", 0.6682, 0.332, 0.57], ["Ga", 0.8321, 0.6678, 0.5714], ["Ga", 0.8359, 0.1663, 0.5712], ["N", 0.1678, 0.6655, 0.5579], ["N", 0.3361, 0.9984, 0.5566], ["N", 0.1709, 0.1683, 0.5569], ["N", 0.3331, 0.5002, 0.558], ["N", 0.4951, 0.8297, 0.5578], ["N", 0.5027, 0.3319, 0.5565], ["N", 0.6667, 0.6661, 0.5564], ["N", 0.8327, 0.9994, 0.557], ["N", 0.6695, 0.1653, 0.5575], ["N", 0.8332, 0.5004, 0.5576], ["N", 0.0013, 0.8329, 0.5569], ["N", 0.0028, 0.3336, 0.5586], ["Ga", 0.1675, 0.6662, 0.5181], ["Ga", 0.3338, 0.9995, 0.5171], ["Ga", 0.1675, 0.1676, 0.5172], ["Ga", 0.333, 0.5007, 0.5181], ["Ga", 0.4982, 0.8321, 0.518], ["Ga", 0.5007, 0.3333, 0.5171], ["Ga", 0.6673, 0.6666, 0.5172], ["Ga", 0.833, 0.0002, 0.5173], ["Ga", 0.6671, 0.1664, 0.5177], ["Ga", 0.8334, 0.5004, 0.5179], ["Ga", 0.9998, 0.8326, 0.5174], ["Ga", 0.0004, 0.3334, 0.5182], ["N", 0.0, 0.5, 0.5046], ["N", 0.1667, 0.8333, 0.5046], ["N", 0.0, 0.0, 0.5046], ["N", 0.1667, 0.3333, 0.5046], ["N", 0.3333, 0.6667, 0.5046], ["N", 0.3333, 0.1667, 0.5046], ["N", 0.5, 0.5, 0.5046], ["N", 0.6667, 0.8333, 0.5046], ["N", 0.5, 0.0, 0.5046], ["N", 0.6667, 0.3333, 0.5046], ["N", 0.8333, 0.6667, 0.5046], ["N", 0.8333, 0.1667, 0.5046], ["Ga", 0.0, 0.5, 0.4648], ["Ga", 0.1667, 0.8333, 0.4648], ["Ga", 0.0, 0.0, 0.4648], ["Ga", 0.1667, 0.3333, 0.4648], ["Ga", 0.3333, 0.6667, 0.4648], ["Ga", 0.3333, 0.1667, 0.4648], ["Ga", 0.5, 0.5, 0.4648], ["Ga", 0.6667, 0.8333, 0.4648], ["Ga", 0.5, 0.0, 0.4648], ["Ga", 0.6667, 0.3333, 0.4648], ["Ga", 0.8333, 0.6667, 0.4648], ["Ga", 0.8333, 0.1667, 0.4648], ["N", 0.1667, 0.6667, 0.4518], ["N", 0.3333, 1.0, 0.4518], ["N", 0.1667, 0.1667, 0.4518], ["N", 0.3333, 0.5, 0.4518], ["N", 0.5, 0.8333, 0.4518], ["N", 0.5, 0.3333, 0.4518], ["N", 0.6667, 0.6667, 0.4518], ["N", 0.8333, 1.0, 0.4518], ["N", 0.6667, 0.1667, 0.4518], ["N", 0.8333, 0.5, 0.4518], ["N", 0.0, 0.8333, 0.4518], ["N", 1.0, 0.3333, 0.4518], ["Ga", 0.1667, 0.6667, 0.412], ["Ga", 0.3333, 1.0, 0.412], ["Ga", 0.1667, 0.1667, 0.412], ["Ga", 0.3333, 0.5, 0.412], ["Ga", 0.5, 0.8333, 0.412], ["Ga", 0.5, 0.3333, 0.412], ["Ga", 0.6667, 0.6667, 0.412], ["Ga", 0.8333, 1.0, 0.412], ["Ga", 0.6667, 0.1667, 0.412], ["Ga", 0.8333, 0.5, 0.412], ["Ga", 0.0, 0.8333, 0.412], ["Ga", 1.0, 0.3333, 0.412], ["N", 0.0, 0.5, 0.399], ["N", 0.1667, 0.8333, 0.399], ["N", 0.0, 0.0, 0.399], ["N", 0.1667, 0.3333, 0.399], ["N", 0.3333, 0.6667, 0.399], ["N", 0.3333, 0.1667, 0.399], ["N", 0.5, 0.5, 0.399], ["N", 0.6667, 0.8333, 0.399], ["N", 0.5, 0.0, 0.399], ["N", 0.6667, 0.3333, 0.399], ["N", 0.8333, 0.6667, 0.399], ["N", 0.8333, 0.1667, 0.399], ["Ga", 0.0, 0.5, 0.3592], ["Ga", 0.1667, 0.8333, 0.3592], ["Ga", 0.0, 0.0, 0.3592], ["Ga", 0.1667, 0.3333, 0.3592], ["Ga", 0.3333, 0.6667, 0.3592], ["Ga", 0.3333, 0.1667, 0.3592], ["Ga", 0.5, 0.5, 0.3592], ["Ga", 0.6667, 0.8333, 0.3592], ["Ga", 0.5, 0.0, 0.3592], ["Ga", 0.6667, 0.3333, 0.3592], ["Ga", 0.8333, 0.6667, 0.3592], ["Ga", 0.8333, 0.1667, 0.3592], ["N", 0.1667, 0.6667, 0.3462], ["N", 0.3333, 1.0, 0.3462], ["N", 0.1667, 0.1667, 0.3462], ["N", 0.3333, 0.5, 0.3462], ["N", 0.5, 0.8333, 0.3462], ["N", 0.5, 0.3333, 0.3462], ["N", 0.6667, 0.6667, 0.3462], ["N", 0.8333, 1.0, 0.3462], ["N", 0.6667, 0.1667, 0.3462], ["N", 0.8333, 0.5, 0.3462], ["N", 0.0, 0.8333, 0.3462], ["N", 1.0, 0.3333, 0.3462], ["H", 0.3333, 1.0, 0.3254], ["H", 0.1667, 0.1667, 0.3254], ["H", 0.3333, 0.5, 0.3254], ["H", 0.5, 0.8333, 0.3254], ["H", 0.6667, 0.6667, 0.3254], ["H", 0.6667, 0.1667, 0.3254], ["H", 0.8333, 0.5, 0.3254], ["H", 0.0, 0.8333, 0.3254], ["H", 1.0, 0.3333, 0.3254], ["Ga", 0.9997, 0.5054, 0.9993], ["Ga", 0.1607, 0.8356, 0.9996], ["Ga", 0.9969, 0.0037, 0.9984], ["Ga", 0.1697, 0.3385, 0.0011], ["Ga", 0.3321, 0.6725, 0.0002], ["Ga", 0.3264, 0.1638, 0.9964], ["Ga", 0.498, 0.5052, 0.9988], ["Ga", 0.6599, 0.8341, 0.0008], ["Ga", 0.4932, 0.9987, 0.9995], ["Ga", 0.6638, 0.3362, 0.0066], ["Ga", 0.8291, 0.669, 0.0007], ["Ga", 0.8322, 0.1663, 0.0075], ["N", 0.1631, 0.6683, 0.0134], ["N", 0.3301, 0.0036, 0.0127], ["N", 0.1659, 0.1693, 0.0126], ["N", 0.3333, 0.5054, 0.0133], ["N", 0.495, 0.837, 0.0143], ["N", 0.4943, 0.333, 0.0112], ["N", 0.6622, 0.6666, 0.0138], ["N", 0.8311, 0.0005, 0.0143], ["N", 0.6642, 0.1678, 0.0129], ["N", 0.8323, 0.5011, 0.0132], ["N", 0.995, 0.8367, 0.0136], ["N", 0.9985, 0.3364, 0.0126], ["Ga", 0.1673, 0.668, 0.0527], ["Ga", 0.3322, 0.0004, 0.0522], ["Ga", 0.1666, 0.166, 0.0522], ["Ga", 0.3342, 0.5017, 0.0528], ["Ga", 0.4991, 0.8334, 0.0532], ["Ga", 0.496, 0.333, 0.0527], ["Ga", 0.666, 0.6664, 0.0529], ["Ga", 0.8337, 0.9975, 0.0538], ["Ga", 0.6644, 0.1649, 0.0543], ["Ga", 0.8354, 0.5024, 0.0535], ["Ga", 0.0001, 0.8342, 0.0526], ["Ga", 0.0022, 0.3358, 0.0535], ["N", 0.0, 0.5, 0.0658], ["N", 0.1667, 0.8333, 0.0658], ["N", 0.0, 0.0, 0.0658], ["N", 0.1667, 0.3333, 0.0658], ["N", 0.3333, 0.6667, 0.0658], ["N", 0.3333, 0.1667, 0.0658], ["N", 0.5, 0.5, 0.0658], ["N", 0.6667, 0.8333, 0.0658], ["N", 0.5, 0.0, 0.0658], ["N", 0.6667, 0.3333, 0.0658], ["N", 0.8333, 0.6667, 0.0658], ["N", 0.8333, 0.1667, 0.0658], ["Ga", 0.0, 0.5, 0.1056], ["Ga", 0.1667, 0.8333, 0.1056], ["Ga", 0.0, 0.0, 0.1056], ["Ga", 0.1667, 0.3333, 0.1056], ["Ga", 0.3333, 0.6667, 0.1056], ["Ga", 0.3333, 0.1667, 0.1056], ["Ga", 0.5, 0.5, 0.1056], ["Ga", 0.6667, 0.8333, 0.1056], ["Ga", 0.5, 0.0, 0.1056], ["Ga", 0.6667, 0.3333, 0.1056], ["Ga", 0.8333, 0.6667, 0.1056], ["Ga", 0.8333, 0.1667, 0.1056], ["N", 0.1667, 0.6667, 0.1186], ["N", 0.3333, 1.0, 0.1186], ["N", 0.1667, 0.1667, 0.1186], ["N", 0.3333, 0.5, 0.1186], ["N", 0.5, 0.8333, 0.1186], ["N", 0.5, 0.3333, 0.1186], ["N", 0.6667, 0.6667, 0.1186], ["N", 0.8333, 1.0, 0.1186], ["N", 0.6667, 0.1667, 0.1186], ["N", 0.8333, 0.5, 0.1186], ["N", 0.0, 0.8333, 0.1186], ["N", 1.0, 0.3333, 0.1186], ["Ga", 0.1667, 0.6667, 0.1584], ["Ga", 0.3333, 1.0, 0.1584], ["Ga", 0.1667, 0.1667, 0.1584], ["Ga", 0.3333, 0.5, 0.1584], ["Ga", 0.5, 0.8333, 0.1584], ["Ga", 0.5, 0.3333, 0.1584], ["Ga", 0.6667, 0.6667, 0.1584], ["Ga", 0.8333, 1.0, 0.1584], ["Ga", 0.6667, 0.1667, 0.1584], ["Ga", 0.8333, 0.5, 0.1584], ["Ga", 0.0, 0.8333, 0.1584], ["Ga", 1.0, 0.3333, 0.1584], ["N", 0.0, 0.5, 0.1714], ["N", 0.1667, 0.8333, 0.1714], ["N", 0.0, 0.0, 0.1714], ["N", 0.1667, 0.3333, 0.1714], ["N", 0.3333, 0.6667, 0.1714], ["N", 0.3333, 0.1667, 0.1714], ["N", 0.5, 0.5, 0.1714], ["N", 0.6667, 0.8333, 0.1714], ["N", 0.5, 0.0, 0.1714], ["N", 0.6667, 0.3333, 0.1714], ["N", 0.8333, 0.6667, 0.1714], ["N", 0.8333, 0.1667, 0.1714], ["Ga", 0.0, 0.5, 0.2112], ["Ga", 0.1667, 0.8333, 0.2112], ["Ga", 0.0, 0.0, 0.2112], ["Ga", 0.1667, 0.3333, 0.2112], ["Ga", 0.3333, 0.6667, 0.2112], ["Ga", 0.3333, 0.1667, 0.2112], ["Ga", 0.5, 0.5, 0.2112], ["Ga", 0.6667, 0.8333, 0.2112], ["Ga", 0.5, 0.0, 0.2112], ["Ga", 0.6667, 0.3333, 0.2112], ["Ga", 0.8333, 0.6667, 0.2112], ["Ga", 0.8333, 0.1667, 0.2112], ["N", 0.1667, 0.6667, 0.2242], ["N", 0.3333, 1.0, 0.2242], ["N", 0.1667, 0.1667, 0.2242], ["N", 0.3333, 0.5, 0.2242], ["N", 0.5, 0.8333, 0.2242], ["N", 0.5, 0.3333, 0.2242], ["N", 0.6667, 0.6667, 0.2242], ["N", 0.8333, 1.0, 0.2242], ["N", 0.6667, 0.1667, 0.2242], ["N", 0.8333, 0.5, 0.2242], ["N", 0.0, 0.8333, 0.2242], ["N", 1.0, 0.3333, 0.2242], ["H", 0.3333, 1.0, 0.2449], ["H", 0.1667, 0.1667, 0.2449], ["H", 0.3333, 0.5, 0.2449], ["H", 0.5, 0.8333, 0.2449], ["H", 0.6667, 0.6667, 0.2449], ["H", 0.6667, 0.1667, 0.2449], ["H", 0.8333, 0.5, 0.2449], ["H", 0.0, 0.8333, 0.2449], ["H", 1.0, 0.3333, 0.2449], ["O", 0.3068, 0.3211, 0.7663], ["O", 0.3489, 0.9518, 0.6594], ["O", 0.0055, 0.5079, 0.9619], ["O", 0.7816, 0.1851, 0.834], ["Zn", 0.1689, 0.9993, 0.7375], ["Sc", 0.3251, 0.7049, 0.888], ["Sc", 0.8284, 0.3741, 0.8503], ["Sc", 0.6699, 0.9918, 0.6291], ["O", 0.6751, 0.3894, 0.8252], ["O", 0.0287, 0.7395, 0.6598], ["O", 0.8793, 0.8621, 0.7028], ["Zn", 0.3369, 0.1789, 0.7801], ["Zn", 0.1709, 0.0044, 0.6218], ["O", 0.1778, 0.3227, 0.6101], ["O", 0.8867, 0.7105, 0.8091], ["Zn", 0.3176, 0.986, 0.9452], ["Zn", 0.305, 0.3595, 0.7281], ["Sc", 0.924, 0.124, 0.8382], ["O", 0.2137, 0.5375, 0.8599], ["O", 0.1833, 0.5411, 0.9159], ["Zn", 0.5098, 0.197, 0.8323], ["O", 0.4466, 0.4819, 0.7044], ["O", 0.4839, 0.2281, 0.7029], ["N", 0.3229, 0.8622, 0.9118], ["O", 0.4937, 0.7846, 0.8607], ["Zn", 0.4951, 0.6512, 0.6237], ["O", 0.5687, 0.8583, 0.6619], ["N", 0.992, 0.0147, 0.9599], ["O", 0.2114, 0.5173, 0.7877], ["Zn", 0.9827, 0.8372, 0.9524], ["Sc", 0.1699, 0.6857, 0.9415], ["O", 0.8974, 0.582, 0.8722], ["O", 0.911, 0.4639, 0.7627], ["N", 0.8329, 0.6794, 0.6096], ["O", 0.0252, 0.0052, 0.7578], ["O", 0.9578, 0.4847, 0.8209], ["Zn", 0.1059, 0.461, 0.6889], ["N", 0.3249, 0.6566, 0.6138], ["O", 0.5017, 0.4885, 0.6061], ["Zn", 0.0211, 0.371, 0.9435], ["O", 0.3476, 0.1565, 0.6063], ["Zn", 0.4169, 0.6063, 0.845], ["Sc", 0.0108, 0.1661, 0.6328], ["O", 0.844, 0.1076, 0.7029], ["N", 0.4052, 0.4422, 0.8333], ["O", 0.9977, 0.5095, 0.6088], ["Zn", 0.3383, 0.8331, 0.6257], ["Zn", 0.8397, 0.3579, 0.6296], ["O", 0.3046, 0.1437, 0.8769], ["O", 0.8418, 0.9848, 0.648], ["O", 0.4716, 0.6937, 0.9123], ["O", 0.5932, 0.4061, 0.8862], ["O", 0.6644, 0.3195, 0.6077], ["Zn", 0.8367, 0.8455, 0.6207], ["O", 0.6595, 0.1405, 0.6561], ["Zn", 0.0215, 0.8988, 0.6775], ["Zn", 0.8169, 0.976, 0.945], ["Sc", 0.1903, 0.765, 0.6839], ["O", 0.4929, 0.0123, 0.9626], ["O", 0.7427, 0.5488, 0.7072], ["N", 0.1478, 0.831, 0.9617], ["O", 0.8411, 0.6725, 0.7576], ["Zn", 0.6278, 0.0065, 0.8505], ["Sc", 0.0652, 0.4209, 0.7592], ["O", 0.8423, 0.1633, 0.6095], ["Zn", 0.6684, 0.687, 0.9497], ["O", 0.5019, 0.0675, 0.8577], ["Zn", 0.4092, 0.3103, 0.8967], ["Sc", 0.0073, 0.1521, 0.7276], ["Sc", 0.7373, 0.7086, 0.7273], ["O", 0.1774, 0.8434, 0.6075], ["Sc", 0.5175, 0.8745, 0.939], ["O", 0.1164, 0.2708, 0.8174], ["O", 0.9094, 0.3241, 0.8825], ["O", 0.3355, 0.1582, 0.8176], ["Sc", 0.1554, 0.1907, 0.9406], ["Zn", 0.349, 0.3241, 0.6232], ["O", 0.1826, 0.3565, 0.9636], ["Zn", 0.9997, 0.6831, 0.6211], ["Zn", 0.3238, 0.4323, 0.7971], ["O", 0.3301, 0.6835, 0.9621], ["O", 0.6066, 0.7702, 0.7097], ["O", 0.026, 0.5865, 0.704], ["O", 0.2842, 0.3568, 0.9133], ["Zn", 0.8307, 0.136, 0.8957], ["O", 0.542, 0.9882, 0.7199], ["O", 0.9932, 0.2188, 0.9228], ["O", 0.5086, 0.0049, 0.6088], ["Sc", 0.8711, 0.8464, 0.7817], ["Sc", 0.7557, 0.5844, 0.8953], ["O", 0.1286, 0.0704, 0.6556], ["O", 0.0811, 0.2032, 0.8674], ["Zn", 0.8967, 0.5669, 0.7331], ["Sc", 0.1082, 0.368, 0.8877], ["Sc", 0.3501, 0.5267, 0.9381], ["O", 0.9621, 0.2174, 0.7617], ["O", 0.7664, 0.7494, 0.9147], ["Sc", 0.8426, 0.5234, 0.7948], ["O", 0.3377, 0.0456, 0.7575], ["Sc", 0.5671, 0.42, 0.6838], ["Sc", 0.2946, 0.1231, 0.6834], ["O", 0.7327, 0.4341, 0.6558], ["O", 0.7831, 0.9868, 0.8666], ["Zn", 0.6192, 0.9015, 0.7398], ["N", 0.0102, 0.3484, 0.6553], ["Zn", 0.1242, 0.4709, 0.823], ["N", 0.647, 0.8416, 0.9639], ["O", 0.5663, 0.5921, 0.656], ["Zn", 0.5146, 0.9841, 0.6809], ["O", 0.308, 0.1549, 0.9585], ["O", 0.8212, 0.6627, 0.9637], ["O", 0.1257, 0.3776, 0.7225], ["O", 0.4258, 0.2733, 0.6543], ["Zn", 0.0455, 0.1455, 0.7863], ["Sc", 0.4631, 0.6463, 0.6829], ["Zn", 0.1534, 0.4909, 0.6276], ["O", 0.279, 0.6433, 0.6811], ["Sc", 0.7537, 0.9212, 0.6848], ["Zn", 0.8797, 0.5685, 0.6778], ["O", 0.0098, 0.0146, 0.6055], ["Sc", 0.5173, 0.1757, 0.6321], ["Zn", 0.4734, 0.1058, 0.7308], ["O", 0.6913, 0.9796, 0.9158], ["Zn", 0.3582, 0.007, 0.8848], ["Zn", 0.6748, 0.5247, 0.6271], ["Zn", 0.8413, 0.2256, 0.6748], ["O", 0.7076, 0.8267, 0.7599], ["Zn", 0.8765, 0.692, 0.8455], ["Sc", 0.249, 0.2325, 0.8439], ["O", 0.9138, 0.9892, 0.8109], ["O", 0.6558, 0.8283, 0.6064], ["O", 0.1865, 0.9228, 0.7032], ["O", 0.4954, 0.5175, 0.9614], ["O", 0.1898, 0.1664, 0.7125], ["Sc", 0.6639, 0.8075, 0.8868], ["O", 0.7021, 0.6705, 0.8631], ["Zn", 0.5828, 0.4757, 0.8459]]}, "structure_after_r2scan": {"lattice_angstrom": [[9.567, 5.524, 0.0], [-9.567, 5.524, 0.0], [0.0, 0.0, 49.193]], "sites_fractional": [["Ga", 0.9978, 0.4978, 0.5706], ["Ga", 0.1672, 0.8312, 0.5693], ["Ga", 0.0009, 0.9989, 0.5681], ["Ga", 0.1695, 0.3298, 0.5714], ["Ga", 0.3288, 0.6607, 0.574], ["Ga", 0.336, 0.1621, 0.5688], ["Ga", 0.5005, 0.4956, 0.5685], ["Ga", 0.6622, 0.8279, 0.5686], ["Ga", 0.5003, 0.9969, 0.5704], ["Ga", 0.6667, 0.3289, 0.5703], ["Ga", 0.8306, 0.6654, 0.5715], ["Ga", 0.8344, 0.1632, 0.5713], ["N", 0.1658, 0.6629, 0.5578], ["N", 0.335, 0.9959, 0.5566], ["N", 0.1701, 0.1663, 0.5569], ["N", 0.332, 0.4976, 0.5579], ["N", 0.494, 0.8276, 0.5577], ["N", 0.5015, 0.329, 0.5565], ["N", 0.6654, 0.6636, 0.5564], ["N", 0.8315, 0.9969, 0.5569], ["N", 0.6683, 0.1626, 0.5575], ["N", 0.8316, 0.4977, 0.5576], ["N", 0.0001, 0.8308, 0.5569], ["N", 0.0019, 0.3309, 0.5586], ["Ga", 0.1672, 0.666, 0.5181], ["Ga", 0.3337, 0.9993, 0.5173], ["Ga", 0.1675, 0.1675, 0.5174], ["Ga", 0.3327, 0.5003, 0.5182], ["Ga", 0.4981, 0.832, 0.5181], ["Ga", 0.5006, 0.3329, 0.5172], ["Ga", 0.6671, 0.6664, 0.5173], ["Ga", 0.8328, 1.0, 0.5174], ["Ga", 0.667, 0.1661, 0.5179], ["Ga", 0.8331, 0.5001, 0.518], ["Ga", 0.9997, 0.8323, 0.5175], ["Ga", 0.0004, 0.333, 0.5183], ["N", 0.0, 0.5, 0.5046], ["N", 0.1667, 0.8333, 0.5046], ["N", 0.0, 0.0, 0.5046], ["N", 0.1667, 0.3333, 0.5046], ["N", 0.3333, 0.6667, 0.5046], ["N", 0.3333, 0.1667, 0.5046], ["N", 0.5, 0.5, 0.5046], ["N", 0.6667, 0.8333, 0.5046], ["N", 0.5, 0.0, 0.5046], ["N", 0.6667, 0.3333, 0.5046], ["N", 0.8333, 0.6667, 0.5046], ["N", 0.8333, 0.1667, 0.5046], ["Ga", 0.0, 0.5, 0.4648], ["Ga", 0.1667, 0.8333, 0.4648], ["Ga", 0.0, 0.0, 0.4648], ["Ga", 0.1667, 0.3333, 0.4648], ["Ga", 0.3333, 0.6667, 0.4648], ["Ga", 0.3333, 0.1667, 0.4648], ["Ga", 0.5, 0.5, 0.4648], ["Ga", 0.6667, 0.8333, 0.4648], ["Ga", 0.5, 0.0, 0.4648], ["Ga", 0.6667, 0.3333, 0.4648], ["Ga", 0.8333, 0.6667, 0.4648], ["Ga", 0.8333, 0.1667, 0.4648], ["N", 0.1667, 0.6667, 0.4518], ["N", 0.3333, 1.0, 0.4518], ["N", 0.1667, 0.1667, 0.4518], ["N", 0.3333, 0.5, 0.4518], ["N", 0.5, 0.8333, 0.4518], ["N", 0.5, 0.3333, 0.4518], ["N", 0.6667, 0.6667, 0.4518], ["N", 0.8333, 1.0, 0.4518], ["N", 0.6667, 0.1667, 0.4518], ["N", 0.8333, 0.5, 0.4518], ["N", 0.0, 0.8333, 0.4518], ["N", 1.0, 0.3333, 0.4518], ["Ga", 0.1667, 0.6667, 0.412], ["Ga", 0.3333, 1.0, 0.412], ["Ga", 0.1667, 0.1667, 0.412], ["Ga", 0.3333, 0.5, 0.412], ["Ga", 0.5, 0.8333, 0.412], ["Ga", 0.5, 0.3333, 0.412], ["Ga", 0.6667, 0.6667, 0.412], ["Ga", 0.8333, 1.0, 0.412], ["Ga", 0.6667, 0.1667, 0.412], ["Ga", 0.8333, 0.5, 0.412], ["Ga", 0.0, 0.8333, 0.412], ["Ga", 1.0, 0.3333, 0.412], ["N", 0.0, 0.5, 0.399], ["N", 0.1667, 0.8333, 0.399], ["N", 0.0, 0.0, 0.399], ["N", 0.1667, 0.3333, 0.399], ["N", 0.3333, 0.6667, 0.399], ["N", 0.3333, 0.1667, 0.399], ["N", 0.5, 0.5, 0.399], ["N", 0.6667, 0.8333, 0.399], ["N", 0.5, 0.0, 0.399], ["N", 0.6667, 0.3333, 0.399], ["N", 0.8333, 0.6667, 0.399], ["N", 0.8333, 0.1667, 0.399], ["Ga", 0.0, 0.5, 0.3592], ["Ga", 0.1667, 0.8333, 0.3592], ["Ga", 0.0, 0.0, 0.3592], ["Ga", 0.1667, 0.3333, 0.3592], ["Ga", 0.3333, 0.6667, 0.3592], ["Ga", 0.3333, 0.1667, 0.3592], ["Ga", 0.5, 0.5, 0.3592], ["Ga", 0.6667, 0.8333, 0.3592], ["Ga", 0.5, 0.0, 0.3592], ["Ga", 0.6667, 0.3333, 0.3592], ["Ga", 0.8333, 0.6667, 0.3592], ["Ga", 0.8333, 0.1667, 0.3592], ["N", 0.1667, 0.6667, 0.3462], ["N", 0.3333, 1.0, 0.3462], ["N", 0.1667, 0.1667, 0.3462], ["N", 0.3333, 0.5, 0.3462], ["N", 0.5, 0.8333, 0.3462], ["N", 0.5, 0.3333, 0.3462], ["N", 0.6667, 0.6667, 0.3462], ["N", 0.8333, 1.0, 0.3462], ["N", 0.6667, 0.1667, 0.3462], ["N", 0.8333, 0.5, 0.3462], ["N", 0.0, 0.8333, 0.3462], ["N", 1.0, 0.3333, 0.3462], ["H", 0.3333, 1.0, 0.3254], ["H", 0.1667, 0.1667, 0.3254], ["H", 0.3333, 0.5, 0.3254], ["H", 0.5, 0.8333, 0.3254], ["H", 0.6667, 0.6667, 0.3254], ["H", 0.6667, 0.1667, 0.3254], ["H", 0.8333, 0.5, 0.3254], ["H", 0.0, 0.8333, 0.3254], ["H", 1.0, 0.3333, 0.3254], ["Ga", 0.0032, 0.5062, 0.9986], ["Ga", 0.1632, 0.8367, 0.9988], ["Ga", 0.001, 0.0055, 0.9976], ["Ga", 0.1738, 0.3398, 0.0003], ["Ga", 0.336, 0.674, 1.0], ["Ga", 0.33, 0.1649, 0.9964], ["Ga", 0.5022, 0.5072, 0.9985], ["Ga", 0.6637, 0.8358, 0.0003], ["Ga", 0.4963, 1.0, 0.9994], ["Ga", 0.6667, 0.3376, 0.006], ["Ga", 0.833, 0.6706, 0.0003], ["Ga", 0.8352, 0.1672, 0.0067], ["N", 0.1665, 0.6696, 0.013], ["N", 0.3329, 0.0043, 0.0126], ["N", 0.1693, 0.1709, 0.0124], ["N", 0.3369, 0.5069, 0.0131], ["N", 0.4987, 0.8384, 0.0142], ["N", 0.4973, 0.3345, 0.0114], ["N", 0.6661, 0.6682, 0.0138], ["N", 0.8351, 0.0021, 0.014], ["N", 0.6673, 0.1694, 0.0129], ["N", 0.8358, 0.5021, 0.013], ["N", 0.9985, 0.8383, 0.0133], ["N", 0.0023, 0.3375, 0.0123], ["Ga", 0.1676, 0.6682, 0.0523], ["Ga", 0.3323, 0.0004, 0.052], ["Ga", 0.1668, 0.1662, 0.0519], ["Ga", 0.3345, 0.5019, 0.0525], ["Ga", 0.4994, 0.8334, 0.0529], ["Ga", 0.4964, 0.3331, 0.0525], ["Ga", 0.6664, 0.6666, 0.0526], ["Ga", 0.8341, 0.9977, 0.0534], ["Ga", 0.6648, 0.165, 0.0539], ["Ga", 0.8358, 0.5026, 0.0532], ["Ga", 0.0004, 0.8346, 0.0523], ["Ga", 0.0027, 0.336, 0.0531], ["N", 0.0, 0.5, 0.0658], ["N", 0.1667, 0.8333, 0.0658], ["N", 0.0, 0.0, 0.0658], ["N", 0.1667, 0.3333, 0.0658], ["N", 0.3333, 0.6667, 0.0658], ["N", 0.3333, 0.1667, 0.0658], ["N", 0.5, 0.5, 0.0658], ["N", 0.6667, 0.8333, 0.0658], ["N", 0.5, 0.0, 0.0658], ["N", 0.6667, 0.3333, 0.0658], ["N", 0.8333, 0.6667, 0.0658], ["N", 0.8333, 0.1667, 0.0658], ["Ga", 0.0, 0.5, 0.1056], ["Ga", 0.1667, 0.8333, 0.1056], ["Ga", 0.0, 0.0, 0.1056], ["Ga", 0.1667, 0.3333, 0.1056], ["Ga", 0.3333, 0.6667, 0.1056], ["Ga", 0.3333, 0.1667, 0.1056], ["Ga", 0.5, 0.5, 0.1056], ["Ga", 0.6667, 0.8333, 0.1056], ["Ga", 0.5, 0.0, 0.1056], ["Ga", 0.6667, 0.3333, 0.1056], ["Ga", 0.8333, 0.6667, 0.1056], ["Ga", 0.8333, 0.1667, 0.1056], ["N", 0.1667, 0.6667, 0.1186], ["N", 0.3333, 1.0, 0.1186], ["N", 0.1667, 0.1667, 0.1186], ["N", 0.3333, 0.5, 0.1186], ["N", 0.5, 0.8333, 0.1186], ["N", 0.5, 0.3333, 0.1186], ["N", 0.6667, 0.6667, 0.1186], ["N", 0.8333, 1.0, 0.1186], ["N", 0.6667, 0.1667, 0.1186], ["N", 0.8333, 0.5, 0.1186], ["N", 0.0, 0.8333, 0.1186], ["N", 1.0, 0.3333, 0.1186], ["Ga", 0.1667, 0.6667, 0.1584], ["Ga", 0.3333, 1.0, 0.1584], ["Ga", 0.1667, 0.1667, 0.1584], ["Ga", 0.3333, 0.5, 0.1584], ["Ga", 0.5, 0.8333, 0.1584], ["Ga", 0.5, 0.3333, 0.1584], ["Ga", 0.6667, 0.6667, 0.1584], ["Ga", 0.8333, 1.0, 0.1584], ["Ga", 0.6667, 0.1667, 0.1584], ["Ga", 0.8333, 0.5, 0.1584], ["Ga", 0.0, 0.8333, 0.1584], ["Ga", 1.0, 0.3333, 0.1584], ["N", 0.0, 0.5, 0.1714], ["N", 0.1667, 0.8333, 0.1714], ["N", 0.0, 0.0, 0.1714], ["N", 0.1667, 0.3333, 0.1714], ["N", 0.3333, 0.6667, 0.1714], ["N", 0.3333, 0.1667, 0.1714], ["N", 0.5, 0.5, 0.1714], ["N", 0.6667, 0.8333, 0.1714], ["N", 0.5, 0.0, 0.1714], ["N", 0.6667, 0.3333, 0.1714], ["N", 0.8333, 0.6667, 0.1714], ["N", 0.8333, 0.1667, 0.1714], ["Ga", 0.0, 0.5, 0.2112], ["Ga", 0.1667, 0.8333, 0.2112], ["Ga", 0.0, 0.0, 0.2112], ["Ga", 0.1667, 0.3333, 0.2112], ["Ga", 0.3333, 0.6667, 0.2112], ["Ga", 0.3333, 0.1667, 0.2112], ["Ga", 0.5, 0.5, 0.2112], ["Ga", 0.6667, 0.8333, 0.2112], ["Ga", 0.5, 0.0, 0.2112], ["Ga", 0.6667, 0.3333, 0.2112], ["Ga", 0.8333, 0.6667, 0.2112], ["Ga", 0.8333, 0.1667, 0.2112], ["N", 0.1667, 0.6667, 0.2242], ["N", 0.3333, 1.0, 0.2242], ["N", 0.1667, 0.1667, 0.2242], ["N", 0.3333, 0.5, 0.2242], ["N", 0.5, 0.8333, 0.2242], ["N", 0.5, 0.3333, 0.2242], ["N", 0.6667, 0.6667, 0.2242], ["N", 0.8333, 1.0, 0.2242], ["N", 0.6667, 0.1667, 0.2242], ["N", 0.8333, 0.5, 0.2242], ["N", 0.0, 0.8333, 0.2242], ["N", 1.0, 0.3333, 0.2242], ["H", 0.3333, 1.0, 0.2449], ["H", 0.1667, 0.1667, 0.2449], ["H", 0.3333, 0.5, 0.2449], ["H", 0.5, 0.8333, 0.2449], ["H", 0.6667, 0.6667, 0.2449], ["H", 0.6667, 0.1667, 0.2449], ["H", 0.8333, 0.5, 0.2449], ["H", 0.0, 0.8333, 0.2449], ["H", 1.0, 0.3333, 0.2449], ["O", 0.3433, 0.3349, 0.7671], ["O", 0.344, 0.9404, 0.66], ["O", 0.0147, 0.5088, 0.9613], ["O", 0.8026, 0.1978, 0.8338], ["Zn", 0.1609, 0.9927, 0.7381], ["Sc", 0.3432, 0.7152, 0.8883], ["Sc", 0.8493, 0.3892, 0.8507], ["Sc", 0.666, 0.9839, 0.6294], ["O", 0.6931, 0.3995, 0.8259], ["O", 0.0274, 0.7251, 0.6598], ["O", 0.8486, 0.8099, 0.6994], ["Zn", 0.3473, 0.1806, 0.7826], ["Zn", 0.1673, 0.9978, 0.6224], ["O", 0.1755, 0.3173, 0.6103], ["O", 0.8921, 0.7181, 0.8085], ["Zn", 0.3255, 0.9903, 0.9447], ["Zn", 0.3184, 0.359, 0.7296], ["Sc", 0.9369, 0.124, 0.8355], ["O", 0.2294, 0.5582, 0.8599], ["O", 0.1982, 0.5482, 0.9157], ["Zn", 0.5424, 0.2051, 0.8337], ["O", 0.4769, 0.4926, 0.7086], ["O", 0.4782, 0.2094, 0.7023], ["N", 0.3368, 0.8664, 0.9127], ["O", 0.5112, 0.7908, 0.8608], ["Zn", 0.4891, 0.6445, 0.6238], ["O", 0.5646, 0.8471, 0.6616], ["N", 0.001, 0.0202, 0.9592], ["O", 0.217, 0.5098, 0.7907], ["Zn", 0.9865, 0.8393, 0.9508], ["Sc", 0.1812, 0.6903, 0.9415], ["O", 0.9122, 0.5936, 0.8722], ["O", 0.9328, 0.4772, 0.7641], ["N", 0.8301, 0.6753, 0.6097], ["O", 0.9993, 0.9845, 0.7537], ["O", 0.9725, 0.5092, 0.8215], ["Zn", 0.0998, 0.4522, 0.6895], ["N", 0.321, 0.6516, 0.6134], ["O", 0.4993, 0.4836, 0.6059], ["Zn", 0.0342, 0.3765, 0.9418], ["O", 0.3441, 0.1509, 0.6065], ["Zn", 0.4338, 0.6092, 0.8461], ["Sc", 0.0057, 0.1603, 0.6326], ["O", 0.8478, 0.0956, 0.7027], ["N", 0.4074, 0.4362, 0.8365], ["O", 0.9935, 0.5017, 0.6086], ["Zn", 0.3331, 0.8254, 0.6265], ["Zn", 0.8364, 0.3527, 0.6305], ["O", 0.3091, 0.1395, 0.8804], ["O", 0.838, 0.9806, 0.648], ["O", 0.4874, 0.7019, 0.9127], ["O", 0.6101, 0.4078, 0.8865], ["O", 0.6609, 0.3102, 0.6077], ["Zn", 0.8354, 0.8423, 0.6211], ["O", 0.6561, 0.132, 0.6563], ["Zn", 0.0113, 0.88, 0.6782], ["Zn", 0.8261, 0.9818, 0.9443], ["Sc", 0.1863, 0.7549, 0.6847], ["O", 0.5013, 0.0171, 0.9627], ["O", 0.7371, 0.5184, 0.7081], ["N", 0.1533, 0.8349, 0.961], ["O", 0.8059, 0.6399, 0.7586], ["Zn", 0.6508, 0.0162, 0.851], ["Sc", 0.0775, 0.424, 0.7606], ["O", 0.8394, 0.1559, 0.6093], ["Zn", 0.678, 0.691, 0.9494], ["O", 0.529, 0.0789, 0.8606], ["Zn", 0.4251, 0.3163, 0.8967], ["Sc", 0.0144, 0.159, 0.7272], ["Sc", 0.6914, 0.6613, 0.7269], ["O", 0.174, 0.8381, 0.6074], ["Sc", 0.5305, 0.8834, 0.9387], ["O", 0.1389, 0.215, 0.8135], ["O", 0.9282, 0.3376, 0.8829], ["O", 0.3673, 0.1562, 0.8194], ["Sc", 0.1682, 0.196, 0.9396], ["Zn", 0.3484, 0.3199, 0.6235], ["O", 0.1928, 0.3601, 0.963], ["Zn", 0.9963, 0.6755, 0.6213], ["Zn", 0.3134, 0.408, 0.8003], ["O", 0.3394, 0.6873, 0.9621], ["O", 0.5963, 0.7648, 0.7093], ["O", 0.0251, 0.5788, 0.7048], ["O", 0.2981, 0.3642, 0.9125], ["Zn", 0.8493, 0.1461, 0.8946], ["O", 0.5271, 0.9731, 0.7203], ["O", 0.0116, 0.2265, 0.921], ["O", 0.505, 0.9985, 0.6089], ["Sc", 0.8457, 0.8279, 0.7798], ["Sc", 0.7686, 0.5914, 0.8952], ["O", 0.1196, 0.0534, 0.6564], ["O", 0.096, 0.2177, 0.8644], ["Zn", 0.891, 0.5573, 0.734], ["Sc", 0.1269, 0.3773, 0.8864], ["Sc", 0.3613, 0.5325, 0.9378], ["O", 0.9731, 0.2213, 0.762], ["O", 0.7852, 0.7598, 0.915], ["Sc", 0.8454, 0.5306, 0.7944], ["O", 0.3245, 0.038, 0.7587], ["Sc", 0.5655, 0.4014, 0.6845], ["Sc", 0.2867, 0.1085, 0.6835], ["O", 0.7283, 0.4271, 0.6556], ["O", 0.8055, 0.9946, 0.8661], ["Zn", 0.5991, 0.8813, 0.7403], ["N", 0.0039, 0.3414, 0.6554], ["Zn", 0.1536, 0.5373, 0.8241], ["N", 0.6578, 0.8462, 0.9635], ["O", 0.5545, 0.5775, 0.6559], ["Zn", 0.5117, 0.974, 0.6812], ["O", 0.3166, 0.1588, 0.9586], ["O", 0.8284, 0.6632, 0.9635], ["O", 0.1397, 0.3825, 0.7233], ["O", 0.4189, 0.2628, 0.6547], ["Zn", 0.0302, 0.1138, 0.7838], ["Sc", 0.4584, 0.6377, 0.6828], ["Zn", 0.1505, 0.4868, 0.6282], ["O", 0.2736, 0.6314, 0.6798], ["Sc", 0.7514, 0.9053, 0.6852], ["Zn", 0.8764, 0.5585, 0.6787], ["O", 0.0084, 0.0111, 0.6054], ["Sc", 0.5148, 0.1689, 0.6321], ["Zn", 0.4582, 0.0896, 0.7318], ["O", 0.705, 0.9893, 0.9149], ["Zn", 0.38, 0.0156, 0.8864], ["Zn", 0.6716, 0.5245, 0.6282], ["Zn", 0.8377, 0.2142, 0.6756], ["O", 0.6762, 0.7927, 0.7592], ["Zn", 0.8862, 0.6986, 0.845], ["Sc", 0.2634, 0.2204, 0.8447], ["O", 0.8778, 0.9753, 0.8073], ["O", 0.6526, 0.8222, 0.6063], ["O", 0.1765, 0.9123, 0.7038], ["O", 0.5051, 0.5215, 0.9614], ["O", 0.196, 0.1683, 0.7129], ["Sc", 0.6802, 0.8164, 0.8867], ["O", 0.7096, 0.6726, 0.8636], ["Zn", 0.5906, 0.4752, 0.8465]]}, "definitions": "The barrier for holes is the channel's valence edge less the insulator's, and that for electrons is the insulator's conduction edge less the channel's. By our own rule, the glass's valence edge passes over one filled level for every 20 anions, which in oxides usually puts it 0.2 to 0.7 eV under the highest, and with nitrogen can put it further. Its conduction edge passes over up to as many empty levels that are spread over fewer than ten atoms.", "run_times": ["r²SCAN and HSE06 on the channel's crystal (4 atoms): 11 s on 16 vCPUs (Intel Xeon).", "melt, quench and vibrations of the glass with PET-MAD, 6 runs (124 atoms): 908 to 1,030 s each on 4 vCPUs (Intel Xeon).", "r²SCAN relaxation of the glass in the DFT code, 6 runs (124 atoms): 237 to 978 s each on 16 vCPUs (Intel Xeon).", "levels of the glass in the DFT code, once with HSE06 and twice with dielectric-dependent PBE0, 6 runs (124 atoms): 455 to 862 s each on 16 vCPUs (AMD EPYC, Intel Xeon).", "melt and quench of the insulator on the channel with PET-MAD, 10 runs (305 atoms): 1,320 to 2,034 s each on 16 vCPUs (AMD EPYC).", "r²SCAN relaxation of the stack in the DFT code, 10 runs (395 atoms): 341 to 749 s each on 16 vCPUs (AMD EPYC, Intel Xeon)."]}